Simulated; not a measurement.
{"formula": "Ag2CoScF7", "space_group": "Imma", "property": "surface energy and band edges", "of": {"face": "(1 1 0)", "terminations": ["half a plane of F, with F at 0.41 Å and F at 0.95 Å beneath it as cut", "half a plane of F, with F at 0.41 Å and F at 0.95 Å beneath it as cut"]}, "method": {"name": "r²SCAN+U (U = 2.3 eV on Co) on a slab", "program": "dft"}, "notes": ["The cut leaves half of one plane on each side, and a face that ends in a whole plane can have very different values.", "The cut breaks 7.9 Ag–F (2.50 to 2.63 Å), 4.0 Sc–F (2.00 Å) and 2.0 Co–F (1.99 Å) bonds per nm², for the two new faces together.", "The slab's two sides end in the same planes, but their atoms may lie differently, so its energy and stress are their means, and any pair of numbers has one for each.", "In the slab, the orbitals that have a U started from the crystal's own filling. The free atoms were slightly shaken. The outer ions' other fillings weren't searched, and one may lie lower.", "The slab is bare and stoichiometric. A learned potential (PET-OMat) chose its cut and starting positions, from which r²SCAN+U relaxed it, with its middle held.", "The remaining notes are on the crystal's structure and ground state.", "In our tests on five chlorides and bromides, the gap in r²SCAN with a U was up to 1.5 eV too narrow. We have tested no fluoride, whose gap may be several eV too narrow.", "r²SCAN+U can choose the wrong magnetic order, or give one to a crystal that really has none."], "caution": "Some of these results are doubtful; see the notes after them.", "structure": {"cell": {"a": 7.486, "b": 10.544, "c": 7.804}, "sites": [["Ag", "4a", 0, 0, 0], ["Ag", "4c", 0.25, 0.25, 0.25], ["Co", "4d", 0.25, 0.25, 0.75], ["Sc", "4b", 0, 0, 0.5], ["F", "4e", 0, 0.25, 0.8369], ["F", "8h", 0, 0.0941, 0.271], ["F", "16j", 0.1982, 0.1186, 0.5646]], "relaxed_in": "r²SCAN+U (U = 2.3 eV on Co)", "starting_structure": "a calculated one from the Materials Cloud three-dimensional crystals database, as copied in the data set Massive Atomic Diversity", "slab": {"atoms": 88, "thickness_A": 12.2, "surface_cell": {"a": 7.55, "b": 13.37, "gamma": 92.2}}}, "values": {"mean_surface_energy_J_per_m2": null, "ionisation_energy_eV": null, "electron_affinity_eV": null}, "ground_state": {"method": "r²SCAN+U", "program": "dft", "energy_above_hull_meV_per_atom": 19, "magnetic_order": "antiferromagnetic"}, "notes_on_the_results": {"notes": ["The slab, or the cell that it's set against, may not have kept the crystal's state of spins and orbitals. So its figures are unreliable, and none is given as a value."], "on_the_method": {"known_error": "None applies, since it gives no value."}}, "run_times": {"this_property": ["The learned potential PET-OMat, first guess at the structure, which DFT may not use (22 atoms): 8 s on 4 vCPUs (AMD EPYC).", "The learned potential PET-OMat, screening and relaxations of candidate slabs, 4 runs: from 2.9 min (at most 96 atoms, 1 face) to 14 min (at most 96 atoms, 11 faces) on 16 vCPUs (AMD EPYC), summing to 24 min.", "r²SCAN+U single point, 10 runs (spin-polarised): from 20 s (22 atoms, 42 k-points) to 14 min (132 atoms, 6 k-points, cell with vacuum) on 16 vCPUs, summing to 40 min.", "r²SCAN+U single point, 2 runs (22 atoms, 36 k-points, spin-polarised): 48 to 70 s each on 4 vCPUs (Intel Xeon).", "r²SCAN+U relaxation in a fixed cell, 7 runs (spin-polarised): from 81 s (22 atoms, 36 k-points, 6 steps) to 38 min (88 atoms, 6 k-points, cell with vacuum, 20 steps) on 16 vCPUs (Intel Xeon), summing to 91 min.", "r²SCAN+U single point, with its SCF unconverged, 2 runs (66 atoms, 64 k-points, spin-polarised, cell with vacuum): 1.9 to 3.7 h each on 32 vCPUs (Intel Xeon).", "r²SCAN+U single point, out of memory (66 atoms, 64 k-points, spin-polarised, cell with vacuum): 20 s on 32 vCPUs (Intel Xeon).", "r²SCAN+U single point with band energies (110 atoms, 6 k-points, bands at 17 k-points, spin-polarised, cell with vacuum): 13 min on 16 vCPUs (Intel Xeon).", "r²SCAN+U single point with band energies (22 atoms, 3×3×3 k-mesh, bands at 1 k-point, spin-polarised): 24 s on 4 vCPUs (Intel Xeon).", "HSE06 single point with band energies (22 atoms, 3×3×3 k-mesh, bands at 1 k-point, spin-polarised): 66 s on 16 vCPUs (AMD EPYC).", "Together these used 224 vCPU-hours.", "These runs were for 5 cuts of its faces together."]}}